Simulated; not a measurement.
{"formula": "CaAu2BiSb", "space_group": "P2_1/m", "property": "optical response and colour of a metal", "method": {"name": "r²SCAN+rVV10", "program": "dft", "known_error": "In our tests on 21 metals, its reflectance near 633 nm missed the measured one by 4 percentage points in the median, but by 19 to 28 in copper, TiN and AuAl₂, and in an earlier test by 38 in VN."}, "notes": ["The spectrum is that of independent particles, without local fields or spin–orbit coupling. The free electrons' damping isn't calculated, but taken as 0.1 eV. The transitions between bands are smeared by 0.1 eV, and their lifetimes, which would smooth peaks and dips, are left out.", "A reflectance is a flat surface's at normal incidence, and the colour is that of its mirror reflection in daylight. They and ε are means over polarisations. The film is free-standing and has that mean ε, and the sunlight is AM1.5G. The sphere is far smaller than the wavelength, and a value for a range is a mean over photon energy.", "r²SCAN+rVV10 puts the filled d bands of Au too high, so any transitions from them begin too low, in a true metal by some tenths of an eV.", "The lowest plasmon is taken as the first energy at which ε₁ rises through zero with an ε₂ under 2, or under 5 if that zero is sharp. The strongest peak of energy loss can lie far higher. Over 8 eV ε₁ often grazes zero, so the plasmon can be many eV wide, and another zero could have counted. Its energy hasn't been tested against measurement."], "caution": "The crystal's structure or ground state is in some doubt; see the notes after the results.", "structure": {"cell": {"a": 4.807, "b": 4.627, "c": 11.576, "beta": 89.08}, "sites": [["Ca", "2e", 0.2522, 0.25, 0.2806], ["Au", "2e", 0.0497, 0.25, 0.8333], ["Au", "2e", 0.8373, 0.25, 0.475], ["Bi", "2e", 0.7111, 0.25, 1.0271], ["Sb", "2e", 0.3188, 0.25, 0.632]], "relaxed_in": "r²SCAN+rVV10", "starting_structure": "a calculated one from the Open Quantum Materials Database"}, "values": {"unscreened_plasma_energy_of_free_electrons_eV": 2.96, "least_unscreened_plasma_energy_over_polarisations_eV": 1.57, "polarisation_of_plasmon_and_onset": "in the direction in which the crystal conducts best", "lowest_plasmon_eV": 11.92, "interband_onset_eV": null, "reflectance_percent": {"450 nm": 53, "550 nm": 55, "633 nm": 54, "650 nm": 54}, "permittivity_at_633_nm": {"ε1": 3.5, "ε2": 22}, "interband_ε2": {"0.5 eV": 31, "0.75 eV": 32, "1 eV": 33, "1.25 eV": 33, "1.5 eV": 28, "2 eV": 22, "3 eV": 16, "5 eV": 6.0}, "colour_CIELAB": {"L*": 79, "a*": -1, "b*": 1, "C*": 2}, "sunlight_absorbed_by_an_opaque_piece_percent": 44, "daylight_through_a_10_nm_film_percent": 20, "width_of_hyperbolic_range_eV": 0.04, "absorption_of_a_small_sphere_in_water_um2_per_um3": {"400 to 700 nm": 14, "700 to 1350 nm": 4.1}, "mean_interband_ε2_from_800_to_2500_nm": 32}, "ground_state": {"method": "r²SCAN+rVV10", "program": "dft", "energy_above_hull_meV_per_atom": 73, "magnetic_order": "none"}, "notes_on_the_results": {"notes": ["The free electrons' plasma energy is 2.96 eV (3.8 along b, 3.1 at 4° from a and 1.6 nearly perpendicular to the ab plane). The plasmon is given for light polarised in the direction in which the crystal conducts best. That polarisation's ε₁ first rises through zero at 0.49 eV, but with an ε₂ of 45 that is too damped to count as a plasmon. The lowest zero that is sharp, or has little loss, is the plasmon at 11.92 eV.", "Up to 8 eV, the mean ε₂ of the transitions between bands has a local peak of 34 at 1.1 eV. For light polarised in the direction in which the crystal conducts best, the ε₂ of the transitions between bands is already over 1 at 0.3 eV, the lowest energy that is looked at, so no onset is given. A clear window, in which it stays under 1 just above the plasmon, is looked for only where the plasmon lies under 5 eV.", "At 633 nm, by axis, ε is −2.4 + 19i along b, 0.08 + 21i along a and 13 + 25i along c. Depending on the polarisation, the reflectance runs from 52 to 56%, a contrast of 3 points by the unrounded values.", "The absorption of a small sphere of it in water has no strong, clear peak between 0.5 and 5 eV, but rises to 86 μm² per μm³ by 5 eV. The sphere's plasmon needs ε₁ near −3.5 and a small ε₂.", "From 1.19 eV to 2.78 eV, ε₁ is negative for one polarisation and positive for another, and that is the widest of several such stretches. But to count as hyperbolic it has to be larger in size than ε₂ in both, and no such range is 0.05 eV wide. Within that stretch it comes nearest at 1.44 eV, where ε is −8.4 + 30i along b and 17 + 29i perpendicular to the ab plane.", "The remaining notes are on the crystal's structure and ground state.", "The crystal's relaxation moved far from the starting structure."]}, "run_times": {"this_property": ["r²SCAN+rVV10 single point with independent-particle optics (10 atoms, 240 k-points, 120-point k-mesh for the optics, 162 bands, k·p interpolation between the k-points): 94 s on 16 vCPUs (Intel Xeon)."]}}